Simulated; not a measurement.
{"formula": "PbTcO3", "space_group": "Fd-3m", "property": "optical response and colour of a metal", "method": {"name": "r²SCAN", "program": "dft", "known_error": "In our tests on 21 metals, its reflectance near 633 nm missed the measured one by 4 percentage points in the median, but by 19 to 28 in copper, TiN and AuAl₂, and in an earlier test by 38 in VN."}, "notes": ["The spectrum is that of independent particles, without local fields or spin–orbit coupling. The free electrons' damping isn't calculated, but taken as 0.1 eV. The transitions between bands are smeared by 0.1 eV, and their lifetimes, which would smooth peaks and dips, are left out.", "A reflectance is a flat surface's at normal incidence, and the colour is that of its mirror reflection in daylight. They and ε are means over polarisations. The film is free-standing and has that mean ε, and the sunlight is AM1.5G. The sphere is far smaller than the wavelength, and a value for a range is a mean over photon energy. The dip is the lowest clear local minimum from 390 to 750 nm, and its place is only rough.", "These are the figures of the magnetic order that is given, and can change much with that order. The plasma energy and colour can be far off if the moments are false.", "The lowest plasmon is taken as the first energy at which ε₁ rises through zero with an ε₂ under 2, or under 5 if that zero is sharp. The strongest peak of energy loss can lie far higher. Over 8 eV ε₁ often grazes zero, so the plasmon can be many eV wide, and another zero could have counted. Its energy hasn't been tested against measurement.", "The remaining notes are on the crystal's structure and ground state.", "A real form can lie above another if it is made at high pressure or temperature. DFT can also misrank two forms, as r²SCAN puts rutile above anatase, and hcp Co above bcc.", "Without a U, r²SCAN can turn an insulating oxide or halide with moments into a metal.", "r²SCAN can give a metal moments that are too large, or that the real one lacks, and can choose the wrong order."], "values": {"unscreened_plasma_energy_of_free_electrons_eV": 2.38, "lowest_plasmon_eV": 10.8, "interband_onset_eV": null, "reflectance_percent": {"450 nm": 27, "550 nm": 19, "633 nm": 21, "650 nm": 22}, "permittivity_at_633_nm": {"ε1": 3.4, "ε2": 4.2}, "dip_in_reflectance": {"wavelength_nm": 580, "reflectance_percent": 17}, "interband_ε2": {"0.5 eV": 20, "0.75 eV": 12, "1 eV": 6.8, "1.25 eV": 6.1, "1.5 eV": 6.6, "2 eV": 3.7, "3 eV": 4.9, "5 eV": 4.5}, "colour_CIELAB": {"L*": 51, "a*": 5, "b*": -13, "C*": 14}, "sunlight_absorbed_by_an_opaque_piece_percent": 68, "daylight_through_a_10_nm_film_percent": 72, "absorption_of_a_small_sphere_in_water_um2_per_um3": {"400 to 700 nm": 7.7, "700 to 1350 nm": 12}, "mean_interband_ε2_from_800_to_2500_nm": 9.2}, "structure": {"origin_choice": 2, "cell": {"a": 10.37}, "sites": [["Pb", "16c", 0, 0, 0], ["Tc", "16d", 0.5, 0.5, 0.5], ["O", "48f", 0.4291, 0.125, 0.125]], "relaxed_in": "r²SCAN", "starting_structure": "a calculated one from the Materials Project"}, "ground_state": {"method": "r²SCAN", "program": "dft", "energy_above_hull_meV_per_atom": 35, "magnetic_order": "ferromagnetic"}, "notes_on_the_results": {"notes": ["The mean ε₁ first rises through zero at 1.06 eV, but with an ε₂ of 7.0 that is too damped to count as a plasmon. The lowest zero that is sharp, or has little loss, is the plasmon at 10.80 eV.", "Up to 8 eV, the mean ε₂ of the transitions between bands has local peaks of 13 at 3.7 eV and 6.3 at 6.2 eV. It is already over 1 at 0.3 eV, the lowest energy that is looked at, so no onset is given. A clear window, in which it stays under 1 just above the plasmon, is looked for only where the plasmon lies under 5 eV.", "Between 0.5 and 5 eV, a small sphere of it in water absorbs with its most prominent peak at 4.70 eV, where its cross-section for each volume is 67 μm² per μm³ and ε is −0.14 + 5.3i. The sphere's plasmon needs ε₁ near −3.5 and a small ε₂.", "The remaining notes are on the crystal's structure and ground state.", "Another structure of this formula, one from our own calculations in space group Imma, lies 23 meV per atom below the crystal."]}, "run_times": {"this_property": ["r²SCAN single point with independent-particle optics (20 atoms, 432 k-points, 107 empty bands, spin-polarised): 23 min on 16 vCPUs (AMD EPYC)."]}}